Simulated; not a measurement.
{"property": "formation energy and charge levels of a defect in a 2D semiconductor or insulator", "host": "monolayer SnS₂ (1T)", "formula": "SnS2", "defect": "the atoms of CH₃ on a site of S", "symbol": "CH₃_S", "series": ["Groups on a site of S, in monolayer SnS₂, with what is put in changing", "Monolayers with CH₃ on the site of an anion, with the host changing"], "method": "Plane-wave PAW DFT in our DFT code, on a free-standing monolayer that repeats only in its plane, with no symmetry and no vibrations. r²SCAN+rVV10 made 74 rough relaxations in a cell of 36 sites at one k-point, from different sites, remade bonds, random moves and net spins, and from the lowest neutral shapes among 120 relaxations in a learned potential. The search had no starts from the learned potential PET-MAD. In 3,051 other cases its starts gave a neutral form over 0.1 eV (4% of a typical gap) below the other first starts' in 1.0%, and such a form of another defect in 2.4%. That test covered only neutral states. r²SCAN+rVV10 relaxed the lowest few at each charge in the main cell of 108 sites at Γ, and HSE06, which has no dispersion here, relaxed the lowest few of those, and each charge's shape at the next. r²SCAN+rVV10 also tried HSE06's lowest. rev-vdW-DF2 relaxed only r²SCAN+rVV10's lowest, or failing that HSE06's. Each of these three functionals has its own lattice, which is held. Forces were brought under 0.025 eV/Å. The charges from −2 to +2 were tried. The screened hybrid is a single point on HSE06's structure. It is r²SCAN with a share of exact exchange that follows the sheet's calculated screening, from 13% at short range to 100% at long range. Spin–orbit coupling is only in the values that name it, which are single points with any moment along the normal. Each listed charge's lowest state in the main cell was tested by our DFT code's search for lower electronic states. A charged cell is corrected to a lone defect by our own form of the dielectric-slab correction (after Komsa and others, Phys. Rev. X 4, 031044), with r²SCAN+rVV10's static polarisabilities and the far atoms' potentials.", "lab_check_and_known_error": "This kind missed its lab check for levels, sites and ionisation energies, and passed it for the type of doping. The levels were measured by tunnelling in Mo and W dichalcogenides on substrates, while these sheets are free, and are themselves uncertain by 0.1 to 0.35 eV. With spin–orbit shifts added, HSE06's one-electron levels missed 21 measured depths by 0.30 eV on average (14% of the gap, against a mark of 10%), mostly by being shallower, and ordered 87% of clearly different pairs rightly. Its charge transition levels missed 12 by 0.29 eV (15%), the screened hybrid's by 0.27 (14%), and both ordered only 55% rightly. HSE06 had the measured type of doping in 24 of 26 cases, and the site, shape or spin in 10 of 14, some of them measured on thicker crystals, and two hosts' ionisation energies missed by 3% on average. Before doubtful measurements were set aside those were 25 of 29, 10 of 15 and, for three hosts, 6%. No formation energy was checked against a measurement. In r²SCAN+rVV10, and mostly in Mo and W dichalcogenides, a cell about twice as large moved formation energies and levels by 0.02 eV on average (under 1% of the mean energy or gap), though a shallow carrier's can move by 0.2. In that functional VASP repeated 49 formation energies to 0.02 eV on average (0.7% of their mean size), and 99 levels to under 0.01 eV (0.3% of the gap). In 59 cases from across this kind, a search with three times the starts found an HSE06 state that was over 0.1 eV lower (4% of a typical gap) at 10 of 195 charges, by up to 0.85 eV, though at none in a Mo or W dichalcogenide.", "definitions": "A defect counts as named while its guests stay near their sites and no other atom leaves its own by most of a bond. Other defects of the same atoms, such as swaps, weren't searched in full. Charge transition levels are thermodynamic, between the lowest shapes and spins found at each charge, and include the weakly screened energy of charging a sheet in vacuum. Of the band gaps, only the screened hybrid's and G₀W₀'s have that energy too, so a level just beyond another method's edge (a negative depth) can be inside a free sheet's gap. The screened hybrid's depths can be a few tenths of an eV too large, as its gap is mostly wider than G₀W₀'s and lacks spin–orbit coupling. A substrate or a dielectric would narrow the gap, and make donors and acceptors shallower. A carrier spreads over the cell if its mean weight on the outer half of the atoms is over 60% of that on all. A charge that is only such a carrier isn't counted, and a method that doesn't hold a charge has no value for its levels. A defect that is positive at mid-gap acts as a donor, and one that is negative as an acceptor, while a neutral one may still be a deep trap. There two charges are given where a level lies within 0.1 eV, and a neutral defect's spread carrier counts as given up. The screening length is 2π times the in-plane polarisability. One-electron levels are Kohn–Sham eigenvalues above that method's valence band, aligned by the far atoms with no charge correction. They're among the ten bands on either side of the last filled one, less those that spread over the cell. Without spin or spin–orbit coupling each holds two electrons. HSE06's solid reservoirs have r²SCAN+rVV10's cells, which are scaled to its own minimum unless they hold layers, chains or molecules. In a limit that is rich in one of the host's elements, the monolayer sets the other's, and no further compound is considered. A method in which the monolayer is unstable against its elements has no such limits. Heights count from the bent sheet, and nearest atoms are in Å from the defect's middle, with z along the normal. Moments are Hirshfeld's. A small v is a vacancy.", "notes": ["CH₃_S(0) is counted, in r²SCAN+rVV10 and the runs that start from it, with another shape. There: One C lies 0.37 Å outwards and 0.42 Å sideways from a site of S, with 3 H at 1.09 Å and 1 Sn at 2.19 Å. From it, that site's other neighbours are 2 Sn at 3.38 Å. One H lies 0.60 Å sideways from a site of S, with 1 C at 1.09 Å. One H lies 0.99 Å outwards and 1.04 Å sideways from a site of S, with 1 C at 1.09 Å. One H lies 0.99 Å outwards and 1.04 Å sideways from a site of S, with 1 C at 1.09 Å. The sheet bends by 0.2 Å across the cell.", "CH₃_S(-1) ended with another shape in rev-vdW-DF2 than it started with.", "At the charge +2, r²SCAN+rVV10 didn't hold a further hole at the defect, though a run held it with the same atoms as another defect.", "At the charge -2, r²SCAN+rVV10 didn't hold a further electron at the defect.", "In HSE06 the charge -1 is stable over less than 0.15 eV, which is within the method's error."], "host_values": {"lattice_constants_Å": {"HSE06": [3.66], "r²SCAN+rVV10": [3.655], "rev-vdW-DF2": [3.683]}, "bonds_in_HSE06_Å": {"Sn–S": [2.56]}, "band_gap_eV": {"HSE06": 2.52, "screened hybrid": 3.58, "r²SCAN+rVV10": 1.95, "rev-vdW-DF2": 1.48, "r²SCAN+rVV10 with spin–orbit coupling": 1.96, "G₀W₀ from r²SCAN, on HSE06's structure": 3.38}, "valence_band_from_the_vacuum_eV": {"HSE06": -7.44, "screened hybrid": -8.03, "r²SCAN+rVV10": -7.11, "rev-vdW-DF2": -6.95, "r²SCAN+rVV10 with spin–orbit coupling": -7.11}, "static_screening_length_in_r²SCAN+rVV10_Å": 46.2, "carriers_trapped_by_the_perfect_sheet": {"about": "In the same cells and methods, the sheet with no defect was searched for a pair of holes or of electrons that traps itself, from joined atoms and broken bonds, and in HSE06 for a single carrier, from a few distortions. A positive depth means that they are lower trapped than in the band, and a negative one that the state is metastable. No barrier to trapping was calculated, and none of this was checked against a measurement.", "states": [{"carriers": "two holes", "structure_in_HSE06": "Of the host's atoms, these have drawn together: S–S from 3.66 to 2.11 Å. Of the host's atoms, these have drawn apart: S–Sn from 2.56 to 3.73 Å and S–Sn from 2.56 to 3.74 Å. The sheet bends by 0.2 Å across the cell.", "transition": "(+2/0)", "above_the_valence_band_eV": {"HSE06": 0.08, "screened hybrid": 0.51, "r²SCAN+rVV10": -0.37}}]}, "formation_energy_eV_per_formula_unit": {"HSE06": -1.36, "r²SCAN+rVV10": -1.38, "rev-vdW-DF2": -1.11}}, "formation_energy_when_neutral_eV": {"caution": "Some of these results are doubtful; see the notes after them.", "from graphite, H₂ gas and α-S": {"HSE06": 1.59, "r²SCAN+rVV10": 1.59, "rev-vdW-DF2": 1.28}, "on the two limits": "They are lower bounds, since a guest's own compounds with the host's elements may form first, which can raise them by several eV.", "Sn-rich, with C from graphite and H from H₂ gas": {"HSE06": 0.91, "r²SCAN+rVV10": 0.9, "rev-vdW-DF2": 0.73}, "S-rich, with C from graphite and H from H₂ gas": {"HSE06": 1.59, "r²SCAN+rVV10": 1.59, "rev-vdW-DF2": 1.28}, "notes_on_the_results": {"caution": ["The defect overlaps its images, so this value depends on the cell's size. In r²SCAN+rVV10 it moves by +0.15 eV from Γ to the zone's boundary. In r²SCAN+rVV10 and rev-vdW-DF2 a carrier spreads over the cell, unlike in HSE06. At the charge 0, r²SCAN+rVV10 has another shape or spin than HSE06, and rev-vdW-DF2 starts from that."]}}, "charge_with_the_Fermi_level_at_mid_gap": {"HSE06": "+1", "screened hybrid": "+1", "r²SCAN+rVV10": "+1", "rev-vdW-DF2": "+1"}, "charges_stable_within_the_gap": {"HSE06": [1, 0, -1], "screened hybrid": [1, 0, -1]}, "charge_transition_levels": [{"transition": "(+1/0)", "caution": "Some of these results are doubtful; see the notes after them.", "from_the_vacuum_eV": {"HSE06": -5.42, "screened hybrid": -5.5, "r²SCAN+rVV10": -5.55, "rev-vdW-DF2": -5.83, "r²SCAN+rVV10 with spin–orbit coupling": -5.54}, "above_the_valence_band_eV": {"HSE06": 2.02, "screened hybrid": 2.53, "r²SCAN+rVV10": 1.57, "rev-vdW-DF2": 1.11, "r²SCAN+rVV10 with spin–orbit coupling": 1.57}, "below_the_conduction_band_eV": {"HSE06": 0.5, "screened hybrid": 1.06, "r²SCAN+rVV10": 0.39, "rev-vdW-DF2": 0.37, "r²SCAN+rVV10 with spin–orbit coupling": 0.39}, "notes_on_the_results": {"caution": ["The defect overlaps its images, so this value depends on the cell's size. In r²SCAN+rVV10 it moves by +0.13 eV from Γ to the zone's boundary. In r²SCAN+rVV10, rev-vdW-DF2 and r²SCAN+rVV10 with spin–orbit coupling a carrier spreads over the cell, unlike in HSE06. At the charge 0, r²SCAN+rVV10 has another shape or spin than HSE06, and rev-vdW-DF2 starts from that."]}}, {"transition": "(0/-1)", "caution": "Some of these results are doubtful; see the notes after them.", "from_the_vacuum_eV": {"HSE06": -5.07, "screened hybrid": -5.06, "r²SCAN+rVV10": -4.99, "rev-vdW-DF2": -5.24, "r²SCAN+rVV10 with spin–orbit coupling": -4.99}, "above_the_valence_band_eV": {"HSE06": 2.38, "screened hybrid": 2.96, "r²SCAN+rVV10": 2.12, "rev-vdW-DF2": 1.71, "r²SCAN+rVV10 with spin–orbit coupling": 2.12}, "below_the_conduction_band_eV": {"HSE06": 0.15, "screened hybrid": 0.62, "r²SCAN+rVV10": -0.17, "rev-vdW-DF2": -0.22, "r²SCAN+rVV10 with spin–orbit coupling": -0.16}, "notes_on_the_results": {"caution": ["In r²SCAN+rVV10, rev-vdW-DF2 and r²SCAN+rVV10 with spin–orbit coupling a carrier spreads over the cell, unlike in HSE06. At the charge 0, r²SCAN+rVV10 has another shape or spin than HSE06, and rev-vdW-DF2 starts from that."]}}], "agreement_of_the_methods": "HSE06, r²SCAN+rVV10 and rev-vdW-DF2 agree on the sign of the formation energy from the elements, and span 0.31 eV, or 19% of the largest. HSE06, screened hybrid, r²SCAN+rVV10 and rev-vdW-DF2 agree on its charge at mid-gap. From the vacuum, the 4 functionals' (+1/0) levels span 0.41 eV, or 16% of HSE06's gap. From the vacuum, the 4 functionals' (0/-1) levels span 0.25 eV, or 10% of HSE06's gap.", "states": [{"charge": 1, "method": "HSE06", "net_spin_μB": 0, "structure": "One C lies 0.44 Å outwards and 0.46 Å sideways from a site of S, with 3 H at 1.09 Å and 1 Sn at 2.17 Å. From it, that site's other neighbours are 2 Sn at 3.46 Å. One H lies 0.08 Å outwards and 0.55 Å sideways from a site of S, with 1 C at 1.09 Å. One H lies 1.07 Å outwards and 1.04 Å sideways from a site of S, with 1 C at 1.09 Å. One H lies 1.05 Å outwards and 1.07 Å sideways from a site of S, with 1 C at 1.09 Å. The sheet bends by 0.2 Å across the cell.", "Bader_charges_e": ["C -0.41", "H -0.04", "H +0.06", "H +0.06"], "one_electron_levels_in_the_gap_eV": {"HSE06": [], "r²SCAN+rVV10 with spin–orbit coupling": []}, "charge_correction_eV": 0.62, "nearest_atoms": ["C -0.17 0.10 1.94", "H 0.71 -0.39 1.52", "H 0.16 0.92 2.57", "H -0.71 -0.63 2.54", "Sn -1.58 0.92 0.51", "Sn 2.25 1.10 -0.32", "Sn 0.18 -2.48 -0.32", "S -3.56 -0.21 1.68", "S -1.59 3.20 1.68", "S -1.52 -3.34 1.40", "S 2.14 3.00 1.40", "S 3.80 -0.07 1.28", "S 1.97 -3.23 1.28", "S 1.98 -1.13 -1.53", "S 0.14 1.94 -1.25", "S -1.60 -1.08 -1.25"]}, {"charge": 0, "method": "HSE06", "net_spin_μB": 1, "structure": "One C lies 0.51 Å outwards and 0.58 Å sideways from a site of S, with 3 H at 1.09 Å and 1 Sn at 2.18 Å. From it, that site's other neighbours are 2 Sn at 3.30 and 3.63 Å. One H lies 0.33 Å outwards and 0.60 Å sideways from a site of S, with 1 C at 1.09 Å. One H lies 1.30 Å outwards and 1.19 Å sideways from a site of S, with 1 C at 1.09 Å. One H lies 0.85 Å outwards and 1.11 Å sideways from a site of S, with 1 C at 1.09 Å. The sheet bends by 0.2 Å across the cell.", "largest_moments_μB": ["Sn 0.28", "S 0.15", "S 0.15", "S 0.12", "S 0.09"], "Bader_charges_e": ["C -0.41", "H -0.02", "H +0.05", "H +0.04"], "one_electron_levels_in_the_gap_eV": {"HSE06": ["1.70: up, filled, 63% on S, 33% on Sn"], "r²SCAN+rVV10 with spin–orbit coupling": []}, "nearest_atoms": ["C -0.14 0.08 2.03", "H 0.92 0.02 1.79", "H -0.28 0.80 2.83", "H -0.50 -0.90 2.37", "Sn -1.47 0.80 0.46", "Sn 0.32 -2.43 -0.06", "Sn 2.41 0.97 -0.40", "S -1.46 3.12 1.62", "S -1.52 -3.46 1.56", "S 3.94 -0.13 1.28", "S -3.47 -0.25 1.70", "S 2.26 2.89 1.34", "S 0.27 1.82 -1.29", "S -1.59 -1.15 -1.24", "S 2.23 -1.22 -1.57", "S 2.30 -3.41 1.43", "Sn -3.33 -2.33 0.17"], "next_states_found": [{"higher_by_eV": {"HSE06": 0.08}, "net_spin_μB": 1, "structure": "One C lies 0.43 Å outwards and 0.46 Å sideways from a site of S, with 3 H at 1.09 Å and 1 Sn at 2.17 Å. From it, that site's other neighbours are 2 Sn at 3.45 Å. One H lies 0.07 Å outwards and 0.55 Å sideways from a site of S, with 1 C at 1.09 Å. One H lies 1.05 Å outwards and 1.05 Å sideways from a site of S, with 1 C at 1.09 Å. One H lies 1.04 Å outwards and 1.06 Å sideways from a site of S, with 1 C at 1.09 Å. The sheet bends by 0.2 Å across the cell."}]}, {"charge": -1, "method": "HSE06", "net_spin_μB": 0, "structure": "One C lies 0.66 Å outwards and 0.77 Å sideways from a site of S, with 3 H at 1.09 Å and 1 Sn at 2.18 Å. From it, that site's other neighbours are 2 Sn at 3.23 and 3.87 Å. One H lies 0.61 Å outwards and 0.73 Å sideways from a site of S, with 1 C at 1.09 Å. One H lies 1.42 Å beyond the sheet's outer plane of atoms, leaning from its nearest atom, with 1 C at 1.09 Å. One H lies 0.93 Å outwards and 1.04 Å sideways from a site of S, with 1 C at 1.09 Å. The sheet bends by 0.3 Å across the cell.", "Bader_charges_e": ["C -0.39", "H +0.01", "H +0.04", "H +0.02"], "one_electron_levels_in_the_gap_eV": {"HSE06": ["0.12: filled, 88% on S, 8% on Sn", "0.20: filled, 92% on S, 8% on Sn", "1.47: filled, 65% on S, 31% on Sn"], "r²SCAN+rVV10 with spin–orbit coupling": ["0.09 (×2): filled", "0.19 (×2): filled", "1.48 (×2): filled"]}, "charge_correction_eV": 0.57, "nearest_atoms": ["C -0.12 0.05 2.23", "H 0.94 0.23 2.11", "H -0.52 0.71 3.00", "H -0.30 -0.99 2.52", "Sn -1.35 0.60 0.51", "Sn 0.56 -2.41 0.24", "S -1.31 2.99 1.61", "S 2.43 2.70 1.32", "S -1.46 -3.64 1.71", "Sn 2.59 0.73 -0.45", "S -3.37 -0.39 1.77", "S 4.12 -0.30 1.28", "S 0.43 1.60 -1.25", "S -1.52 -1.29 -1.17", "S 2.54 -1.41 -1.67", "S 2.69 -3.67 1.55", "Sn -3.16 -2.49 0.25"]}], "lowest_neutral_shapes_of_the_search": [{"method": "r²SCAN+rVV10, roughly, in the small cell", "above_the_lowest_eV": 0.0, "net_spin_μB": 1, "structure": "One C lies 0.47 Å outwards and 0.55 Å sideways from a site of S, with 3 H at 1.09 Å and 1 Sn at 2.20 Å. From it, that site's other neighbours are 2 Sn at 3.23 and 3.55 Å. One H lies 0.27 Å outwards and 0.59 Å sideways from a site of S, with 1 C at 1.09 Å. One H lies 1.22 Å outwards and 1.18 Å sideways from a site of S, with 1 C at 1.09 Å. One H lies 0.85 Å outwards and 1.11 Å sideways from a site of S, with 1 C at 1.09 Å."}, {"method": "r²SCAN+rVV10, roughly, in the small cell", "above_the_lowest_eV": 0.91, "net_spin_μB": 1, "structure": "One C lies 0.24 Å inwards and 0.53 Å sideways from a site of S, with 2 H at 1.09 Å and 2 Sn at 2.18 and 2.20 Å. From it, that site's other neighbours are 1 Sn at 3.15 Å. One H lies 0.17 Å outwards and 0.49 Å sideways from a site of S, with 1 C at 1.09 Å. One H lies 0.61 Å outwards and 1.21 Å sideways from a site of S, with 1 C at 1.09 Å. One H lies 1.05 Å beyond the sheet's outer plane of atoms, leaning from its nearest atom, with 1 S at 1.35 Å. Of the host's atoms, these have drawn apart: S–Sn from 2.57 to 3.15 Å."}], "run_times": ["r²SCAN+rVV10 single point in our DFT code (36 atoms): 12 s on 4 vCPUs (AMD EPYC).", "r²SCAN+rVV10 rough relaxations of the search, up to eight in turn, in our DFT code, 15 runs (39 atoms): 73 to 1,301 s each on 4 vCPUs (AMD EPYC 9755).", "relaxations with a learned potential, and not DFT (39 atoms): 4 s on one shared H100.", "r²SCAN+rVV10 single point in our DFT code, 5 runs (108 to 111 atoms): 35 to 169 s each on 16 vCPUs (AMD EPYC, AMD EPYC 9755, Intel Xeon 6975P-C).", "r²SCAN+rVV10 relaxation in our DFT code, 10 runs (111 atoms): 261 to 1,147 s each on 16 vCPUs (AMD EPYC 9755, Intel Xeon 6975P-C).", "HSE06 single point in our DFT code (108 atoms): 15 s on one H200.", "HSE06 relaxation in our DFT code, 8 runs (111 atoms): 16 to 39 s each on one H100.", "HSE06 search for a lower electronic state in our DFT code, 4 runs (111 atoms): 36 to 47 s each on one H100.", "r²SCAN+rVV10 search for a lower electronic state in our DFT code, 3 runs (111 atoms): 312 to 406 s each on 16 vCPUs (AMD EPYC 9755).", "screened hybrid single point in our DFT code (108 atoms): 28 s on one H200.", "screened hybrid single point with a search for a lower electronic state in our DFT code, 3 runs (111 atoms): 56 to 115 s each on one H100.", "rev-vdW-DF2 single point in our DFT code (108 atoms): 37 s on 16 vCPUs (AMD EPYC).", "rev-vdW-DF2 relaxation with a search for a lower electronic state in our DFT code, 3 runs (111 atoms): 225 to 504 s each on 16 vCPUs (AMD EPYC 9755).", "r²SCAN+rVV10 spin–orbit single point in our DFT code (108 atoms): 14 s on one H200.", "r²SCAN+rVV10 spin–orbit single point with a search for a lower electronic state in our DFT code, 3 runs (111 atoms): 13 to 36 s each on one H100."]}